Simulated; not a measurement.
{"formula": "Fe5Pt", "space_group": "Cmmm", "property": "magnetic moments under pressure", "method": {"name": "r²SCAN, from cells of slightly less and more volume with the shape and atoms relaxed, at 0 K", "program": "dft", "known_error": "In our tests of r²SCAN on three strongly magnetic metals, the net moment's fall with pressure was within 12% of the measured one in two of them, but three times too small in YFe₂, and in 29 crystals whose d ln m/d ln V was 1 or more, another meta-GGA found no magnetic order in half, and typically differed by a factor of two in the rest."}, "notes": ["The values leave out spin–orbit coupling.", "The remaining notes are on the crystal's structure and ground state.", "r²SCAN puts the magnetic metals Cr, Fe and Co too low in energy beside many of their compounds, so one that has been made can seem unstable, most of all where that element is among its competing phases.", "r²SCAN can give a metal moments that are too large, or that the real one lacks, and can choose the wrong order."], "caution": "Some of these results are doubtful; see the notes after them.", "values": {"log_moment_slope_with_log_volume": null, "hydrostatic_bulk_modulus_GPa": null}, "structure": {"cell": {"a": 2.899, "b": 12.449, "c": 4.186}, "sites": [["Fe", "2a", 0, 0, 0], ["Fe", "4i", 0, 0.3319, 0], ["Fe", "4j", 0, 0.1719, 0.5], ["Pt", "2c", 0.5, 0, 0.5]], "relaxed_in": "r²SCAN", "starting_structure": "a calculated one from the Alexandria database"}, "ground_state": {"method": "r²SCAN", "program": "dft", "energy_above_hull_meV_per_atom": 27, "magnetic_order": "ferromagnetic"}, "notes_on_the_results": {"notes": ["Under pressure the cell's shape doesn't follow smoothly, so the numbers that follow may be far off, and don't count as results. With 2% less and more volume (steps of 0.02 in ln V), and the shape and atoms relaxed, in the same magnetic order, the pressure changes by +3.96 and −3.61 GPa, which is a bulk modulus of 189 GPa. Each 1% of volume changes a by 0.24%, b by 0.38% and c by 0.39%. The integral of the spin density's size, which is 2.69 μB per atom, changes by −0.91% when squeezed and by +0.89% when stretched, so d ln m/d ln V is 0.45. The net moment changes by −0.109 and +0.105 μB per formula unit.", "The remaining notes are on the crystal's structure and ground state.", "The crystal lies 27 meV per atom above another structure of this formula, one from Alexandria in space group Cmmm too but with its atoms arranged differently."]}, "run_times": {"this_property": ["r²SCAN relaxation in a fixed cell, 8 runs (6 atoms, 1,120 k-points, spin-polarised): from 13 s (2 steps) to 24 s (3 steps) on 16 vCPUs (AMD EPYC), summing to 2.5 min."]}}